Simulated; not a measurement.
{"formula": "BaIn2F8", "space_group": "C2/m", "property": "Seebeck coefficient against doping and temperature", "of": {"carriers": "holes"}, "method": {"name": "Boltzmann equation at a constant relaxation time, on HSE06's bands with spin–orbit coupling, as our own script fitted them to its levels and r²SCAN's", "program": "The DFT code and BoltzTraP2 26.3.1", "known_error": "In our only tests with gaps over 1 eV in r²SCAN, on three oxides and TiCoSb, whose gaps reach 2.2 eV, it fell short of all 14 measured coefficients, typically by a third."}, "notes": ["BoltzTraP2 interpolated the bands from 172 k-points that symmetry leaves distinct, and misses further points near the edges by about 1 meV.", "Each mass is that of one parabolic band with as many holes and the same conductivity or Seebeck coefficient.", "The values without an axis are for grains of all orientations side by side. In so low a symmetry the axes are the conductivity's principal ones, which are found anew at each doping and temperature.", "While one sign of carrier conducts, the coefficient depends on how the relaxation time changes with energy, and not on its length. The second set of values has scattering in proportion to the density of states, which in doped crystals missed measurements by more, nearly always falling short, and sometimes had the wrong sign.", "Doping only moves the Fermi level in the static crystal's bands, which is crude at 10²¹ per cm³. Phonon drag and polarons are left out, and whether the crystal can be so doped or so heated isn't calculated.", "The remaining notes are on the crystal's structure and ground state.", "The gap of a halide in r²SCAN is typically 25 to 35% too narrow, by our tests."], "caution": "Some of these results are doubtful; see the notes after them.", "values": {"net_doping_per_cm3": [1e+18, 1e+19, 1e+20, 1e+21], "seebeck_coefficient_microvolt_per_K": {"300 K": [756, 558, 360, 162], "600 K": [796, 598, 399, 197], "900 K": [819, 621, 423, 222]}, "seebeck_coefficient_with_scattering_by_density_of_states_microvolt_per_K": {"300 K": [716, 518, 320, 122], "600 K": [772, 574, 375, 174], "900 K": [803, 605, 406, 206]}, "seebeck_coefficient_by_axis_microvolt_per_K": {"best conducting": {"300 K": [752, 554, 355, 158], "600 K": [792, 594, 395, 193], "900 K": [812, 613, 415, 213]}, "second": {"300 K": [753, 555, 356, 160], "600 K": [797, 598, 400, 198], "900 K": [830, 632, 433, 234]}, "third": {"300 K": [791, 592, 394, 193], "600 K": [814, 616, 417, 215], "900 K": [844, 647, 448, 249]}}, "conductivity_over_relaxation_time_1e18_per_ohm_m_s": {"300 K": [0.004, 0.04, 0.4, 3.4], "600 K": [0.002, 0.02, 0.2, 1.8], "900 K": [0.0013, 0.013, 0.13, 1.2]}, "conductivity_over_relaxation_time_by_axis_1e18_per_ohm_m_s": {"best conducting": {"300 K": [0.0087, 0.087, 0.86, 7.3], "600 K": [0.0042, 0.042, 0.41, 3.7], "900 K": [0.0026, 0.026, 0.26, 2.4]}, "second": {"300 K": [0.0021, 0.021, 0.2, 1.7], "600 K": [0.001, 0.01, 0.099, 0.89], "900 K": [0.00066, 0.0066, 0.066, 0.61]}, "third": {"300 K": [0.0013, 0.013, 0.13, 1.2], "600 K": [0.00078, 0.0078, 0.077, 0.72], "900 K": [0.00055, 0.0055, 0.055, 0.52]}}, "fermi_level_below_the_valence_band_top_eV": {"300 K": [-0.18, -0.12, -0.06, 0.01], "600 K": [-0.42, -0.3, -0.18, -0.05], "900 K": [-0.66, -0.48, -0.3, -0.12]}, "conductivity_mass_in_electron_masses": {"300 K": [7.0, 7.0, 7.1, 8.2], "600 K": [14, 14, 14, 16], "900 K": [22, 22, 22, 24]}, "seebeck_mass_in_electron_masses": {"300 K": [7.7, 7.6, 7.6, 6.9], "600 K": [5.2, 5.2, 5.2, 4.7], "900 K": [4.2, 4.2, 4.1, 3.9]}, "highest_power_factor_over_relaxation_time_1e10_W_per_m_K2_s": {"300 K": 9.3, "600 K": 6.9, "900 K": 5.8}, "doping_at_that_power_factor_per_cm3": {"300 K": 7e+20, "600 K": 9e+20, "900 K": 1e+21}, "seebeck_coefficient_at_that_power_factor_microvolt_per_K": {"300 K": 192, "600 K": 204, "900 K": 222}, "gap_of_these_bands_eV": 6.13}, "structure": {"cell": {"a": 6.734, "b": 10.263, "c": 4.159, "beta": 98.75}, "sites": [["Ba", "2a", 0, 0, 0], ["In", "4h", 0, 0.3256, 0.5], ["F", "4g", 0, 0.2648, 0], ["F", "4i", 0.3978, 0, 0.2272], ["F", "8j", 0.1882, 0.1415, 0.5608]], "relaxed_in": "r²SCAN", "starting_structure": "a calculated one, made by putting other elements into a structure from the Materials Project or the Crystallography Open Database and relaxing it with the learned potential PET-OMat"}, "ground_state": {"method": "r²SCAN", "program": "dft", "energy_above_hull_meV_per_atom": 0, "magnetic_order": "none"}, "notes_on_the_results": {"notes": ["The holes are so heavy that they may hop rather than move in bands, which the calculation assumes.", "The bands are r²SCAN's, corrected by a fit to HSE06's own levels at 58 k-points. Near the edges the fit misses a point that is left out of it by about 3 meV, on average.", "The bands have a gap of 6.13 eV, against a gap of 4.74 eV in r²SCAN with spin–orbit coupling.", "Within 0.3 eV of their top, the valence bands have maxima at Γ (one valley).", "The highest power factor is sought among the dopings of 10¹⁷ to 10²¹ per cm³ that give the coefficient the carriers' own sign, and leave the Fermi level within 0.5 eV of the gap. At 900 K it is still rising at one of those limits."]}, "run_times": {"this_property": ["r²SCAN+SOC single point with band energies, 4 runs (11 atoms, 72 k-points): from 5 s (bands at 11 k-points) to 22 s (bands at 74 k-points) on 16 vCPUs, summing to 55 s.", "Gaussian-process model of a hybrid's correction to the bands, 3 runs: 1 to 2 s each on 4 vCPUs, summing to 5 s.", "HSE06+SOC single point with band energies, 2 runs (11 atoms, 24 k-points, light settings): 36 s (bands at 20 k-points) and 49 s (bands at 27 k-points) on 16 vCPUs (AMD EPYC).", "BoltzTraP2, band interpolation and Boltzmann transport (11 atoms, 12 bands, 172 irreducible k-points): 8 s on 4 vCPUs (AMD EPYC).", "BoltzTraP2, band interpolation and search for valleys (11 atoms, 12 bands, 172 irreducible k-points): 3 s on 4 vCPUs (AMD EPYC).", "Together these used 38 vCPU-minutes."]}}